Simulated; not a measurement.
{"formula": "Sr2ZnSbAs", "space_group": "Cmc2_1", "property": "Bader charges", "method": {"name": "r²SCAN+rVV10, with Bader's analysis of the density", "program": "our DFT code", "known_error": "In our tests on over 100 crystals, our DFT code's and VASP's mean charges of an element differed by 0.01 e in the median, and by about 0.3 e at most, in perchlorates, where our DFT code's match a calculation with all the electrons."}, "notes": ["Sites are numbered by element in the order of the structure's list, and are given only where an element's atoms differ by 0.05 e or more.", "A Bader charge is not an oxidation state: in a salt it's usually smaller, and in an alloy it also counts how the atoms share the space.", "Our own script averages the atoms' charges, and gives any maximum of the density on a bond between two like atoms of a non-metal or metalloid to those atoms.", "The values leave out spin–orbit coupling."], "caution": "The crystal's structure or ground state is in some doubt; see the notes after the results.", "structure": {"cell": {"a": 4.46, "b": 16.571, "c": 7.904}, "sites": [["Sr", "4a", 0, 0.0339, 0], ["Sr", "4a", 0, 0.2193, 0.3568], ["Zn", "4a", 0, 0.409, 0.1536], ["Sb", "4a", 0, 0.429, 0.7935], ["As", "4a", 0, 0.1625, 0.728]], "relaxed_in": "r²SCAN+rVV10", "starting_structure": "a calculated one from the Open Quantum Materials Database"}, "values": {"mean_charges_e": {"Sr": 1.4, "Zn": 0.27, "Sb": -1.51, "As": -1.56}, "charges_of_unlike_sites_e": {"Sr1": 1.37, "Sr2": 1.43}, "mean_basin_volumes_Å3": {"Sr": 20.9, "Zn": 18.5, "Sb": 44.9, "As": 40.9}}, "ground_state": {"method": "r²SCAN+rVV10", "program": "our DFT code", "energy_above_hull_meV_per_atom": 23, "magnetic_order": "none"}, "notes_on_the_results": {"notes": ["The remaining notes are on the crystal's structure and ground state.", "In r²SCAN+rVV10, a gap as narrow as this crystal's is often half the real one, or less."]}, "run_times": {"this_property": ["Our DFT code, r²SCAN+rVV10 single point with Bader charges (10 atoms, 160 k-points): 44 s on 4 vCPUs (AMD EPYC)."]}}